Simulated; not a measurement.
{"material": "ZrGe on AlGaSb₂(001)", "family": "metallic compounds on III–V and II–VI semiconductors", "design": {"semiconductor": "AlGaSb2", "face": "(001)", "contact": "ZrGe"}, "name": "ZrGe on AlGaSb₂(001)", "semiconductor": "AlGaSb2", "semiconductor_face": "(001)", "contact": "ZrGe", "contact_structure": "FeB type", "contact_space_group": "Pnma", "spin": "none, so any magnetic order is left out", "terminating_element": null, "segregated_element": null, "method": "Periodic cells of alternating semiconductor and contact, each with two interfaces and its own orientation of the contact, which takes the strain. The learned potential PET-MAD chose each cell's endings and arrangement. Our DFT code then relaxed all but the semiconductor's middle in r²SCAN (PAW, 480 eV). A barrier joins r²SCAN's Fermi level to the bulk's HSE06 band edges through the electrostatic potential in that middle, with spin–orbit coupling in the valence edge. It and the interface energy are means of the cell's two interfaces. The interface energy is against the bulk semiconductor and the strained contact, whose strain energy is the learned potential's, at the chemical potentials given, which are in the middle of any range that is left free, and against the pure element for any added atoms. That with no reservoir has each cell at the potentials that favour it least, of those that the two crystals allow with the difference between the two mixed elements held as given. A relaxation has settled once its forces are under 0.12 eV/Å and the next step promises under 0.03 eV, or once they are under 0.35 eV/Å and two steps have gained under 0.03 eV.", "check_against_measurements": {"summary": "This method failed its comparison with measurements on such contacts. Against 47 published barriers of cleanly laid contacts on III–V crystals, nearly all pure metals and two on an antimony-covered face, it was 0.30 eV off (root mean square), and 0.19 eV too low on average. The difference between two contacts on one crystal was 0.22 eV off, which is worse than the 0.17 eV of predicting none, though the difference between two semiconductors under one metal did beat that. These compounds, the ordered alloys and interface energies are unchecked. So these values are this method's, and aren't known to be a real contact's.", "properties": {}}, "notes": ["every interface is clean and at 0 K; the search lets the outer 3 to 4 Å of each crystal mix, which for a reactive metal can take up most or all of the contact, as that may be only 11 Å thick", "the search is short and can miss the lowest arrangement, and the barriers have no image lowering or band bending", "the k-mesh is shifted to leave out the zone's centre, so states at a band's very edge aren't sampled; a negative barrier means that the Fermi level lies in the band, and its size is rough", "VASP supplied the band edges' small steps from the k-mesh to the true extrema, and the spin–orbit shift", "the two mixed elements' chemical potentials differ as the energies of formation of AlSb and GaSb do, or as nearly as the contact allows", "AlGaSb₂ is an ordered crystal, which stands for the alloy with equal parts", "a parent compound's calculated gap is 0.2 to 0.4 eV too narrow, so this crystal's is probably narrower than the real alloy's"], "caution": "Some of these results are doubtful; see the notes after them.", "electron_barrier_eV": 0.44, "hole_barrier_eV": 0.41, "hse06_band_gap_eV": 0.85, "interface_energy_J_per_m2": 0.79, "interface_energy_with_no_reservoir_J_per_m2": 1.28, "values_are": "means over the cells", "cells_without_a_result": 0, "barrier_standard_error_eV": 0.1, "barrier_standard_error_is": "from the 0.14 eV by which such a contact's cells usually scatter", "chemical_potentials_against_the_elements_eV": {"Al": -0.3, "Ga": -0.23, "Sb": -0.23, "Zr": -0.88, "Ge": -0.88}, "cells": [{"contact_face": "(011)", "contact_strains_percent": [3.2, -3.0], "area_angstrom2": 95.0, "formula": "Al20Ga21Ge32Sb45Zr41", "electron_barrier_eV": 0.43, "hole_barrier_eV": 0.41, "interface_energy_J_per_m2": 0.64, "rough_electron_barriers_at_the_semiconductors_upper_and_lower_faces_from_the_field_in_its_middle_eV": [0.53, 0.33], "k_mesh": [4, 4, 1], "largest_force_eV_per_angstrom": 0.055, "relaxation_settled": true, "thickest_mixed_layer_angstrom": 0.2, "contact_atoms": 73, "contact_atoms_over_3.6_angstrom_from_the_semiconductors": 53, "structure_from_the_learned_potential": {"lattice_angstrom": [[4.358, 8.716, 0.0], [-8.716, 4.358, 0.0], [-3.791, 2.743, 41.101]], "species": ["Zr", "Zr", "Zr", "Zr", "Ge", "Ge", "Ge", "Ge", "Ge", "Ge", "Ge", "Ge", "Zr", "Zr", "Zr", "Zr", "Zr", "Zr", "Zr", "Zr", "Sb", "Sb", "Sb", "Sb", "Sb", "Sb", "Al", "Al", "Al", "Al", "Al", "Sb", "Sb", "Sb", "Sb", "Sb", "Ga", "Ga", "Ga", "Ga", "Ga", "Sb", "Sb", "Sb", "Sb", "Sb", "Al", "Al", "Al", "Al", "Al", "Sb", "Sb", "Sb", "Sb", "Sb", "Ga", "Ga", "Ga", "Ga", "Ga", "Sb", "Sb", "Sb", "Sb", "Sb", "Al", "Al", "Al", "Al", "Al", "Sb", "Sb", "Sb", "Sb", "Sb", "Ga", "Ga", "Ga", "Ga", "Ga", "Sb", "Sb", "Sb", "Sb", "Sb", "Al", "Al", "Al", "Al", "Al", "Sb", "Sb", "Sb", "Sb", "Sb", "Ga", "Ga", "Ga", "Ga", "Ga", "Sb", "Sb", "Ga", "Zr", "Sb", "Sb", "Zr", "Zr", "Zr", "Zr", "Zr", "Zr", "Zr", "Zr", "Ge", "Ge", "Ge", "Ge", "Ge", "Ge", "Ge", "Ge", "Zr", "Zr", "Zr", "Zr", "Zr", "Zr", "Zr", "Zr", "Ge", "Ge", "Ge", "Ge", "Ge", "Ge", "Ge", "Ge", "Zr", "Zr", "Zr", "Zr", "Zr", "Zr", "Zr", "Zr", "Ge", "Ge", "Ge", "Ge", "Ge", "Ge", "Ge", "Ge", "Zr", "Zr", "Zr", "Zr"], "cartesian_positions_angstrom": [[-0.43, 1.955, -17.148], [0.295, 10.534, -17.127], [-6.21, 8.325, -17.094], [-2.661, 8.476, -17.076], [-6.631, 5.495, -16.288], [-4.739, 10.537, -16.292], [-2.433, 3.965, -16.253], [-0.13, 7.665, -16.228], [2.155, 9.085, -15.706], [0.177, 4.174, -15.569], [-2.046, 10.772, -15.489], [-4.396, 6.856, -15.427], [-4.763, 4.123, -14.789], [-4.089, 12.72, -14.747], [1.704, 6.324, -14.675], [-1.838, 6.156, -14.629], [-3.942, 9.149, -14.168], [-0.211, 9.316, -14.127], [-1.708, 2.477, -14.054], [-6.964, 6.932, -14.011], [-0.15, 4.673, -12.605], [2.336, 8.509, -12.574], [-6.64, 4.353, -12.407], [-3.209, 4.374, -12.309], [-2.029, 8.461, -12.125], [-5.9, 8.976, -12.12], [-2.233, 2.096, -10.985], [-2.205, 10.866, -10.798], [-6.53, 6.565, -10.818], [-2.208, 6.325, -10.644], [2.233, 6.732, -10.57], [-0.058, 2.219, -9.352], [0.014, 10.856, -9.303], [-4.415, 6.53, -9.182], [-0.003, 6.497, -9.159], [-4.283, 10.958, -9.134], [-4.363, 4.315, -7.704], [-4.361, 8.724, -7.672], [0.013, 0.105, -7.688], [0.004, 4.302, -7.676], [-0.013, 8.723, -7.688], [-6.537, 4.358, -6.152], [2.179, 4.358, -6.152], [2.179, 8.716, -6.152], [-2.179, 4.358, -6.152], [-2.179, 8.716, -6.152], [-2.179, 10.896, -4.608], [-6.537, 6.537, -4.608], [2.179, 6.537, -4.608], [-2.179, 2.179, -4.608], [-2.179, 6.537, -4.608], [-4.358, 2.179, -3.064], [-4.358, 6.537, -3.064], [-4.358, 10.896, -3.064], [0.0, 2.179, -3.064], [0.0, 6.537, -3.064], [-4.358, 4.358, -1.532], [-4.358, 8.716, -1.532], [0.0, 0.0, -1.532], [0.0, 4.358, -1.532], [0.0, 8.716, -1.532], [-6.537, 4.358, 0.0], [2.179, 4.358, 0.0], [2.179, 8.716, 0.0], [-2.179, 4.358, 0.0], [-2.179, 8.716, 0.0], [-2.179, 10.896, 1.544], [-6.537, 6.537, 1.544], [2.179, 6.537, 1.544], [-2.179, 2.179, 1.544], [-2.179, 6.537, 1.544], [-4.358, 2.179, 3.088], [-4.358, 6.537, 3.088], [-4.358, 10.896, 3.088], [0.0, 2.179, 3.088], [0.0, 6.537, 3.088], [-4.358, 4.358, 4.62], [-4.358, 8.716, 4.62], [0.0, 0.0, 4.62], [0.0, 4.358, 4.62], [0.0, 8.716, 4.62], [-6.537, 4.358, 6.152], [2.179, 4.358, 6.152], [2.179, 8.716, 6.152], [-2.179, 4.358, 6.152], [-2.179, 8.716, 6.152], [-2.191, 10.885, 7.692], [-6.659, 6.531, 7.656], [2.102, 6.544, 7.744], [-2.14, 2.152, 7.718], [-2.042, 6.564, 7.675], [-4.39, 6.539, 8.982], [-4.363, 11.076, 9.197], [0.019, 10.856, 9.204], [-0.012, 6.953, 9.359], [-0.008, 2.179, 9.374], [-0.171, 4.592, 10.472], [-4.38, 8.676, 10.414], [-4.226, 4.437, 10.486], [0.191, 9.708, 11.616], [-0.013, 1.204, 11.906], [-2.286, 8.23, 12.006], [2.06, 4.929, 12.028], [2.424, 8.261, 12.161], [-4.185, 10.974, 12.125], [-6.258, 4.032, 12.18], [-2.249, 4.352, 12.315], [0.31, 3.587, 13.796], [-4.676, 8.114, 13.817], [-2.529, 1.664, 13.813], [-1.575, 10.329, 13.876], [-1.718, 6.555, 14.453], [-8.214, 4.501, 14.486], [1.955, 6.727, 14.489], [-4.52, 4.59, 14.552], [-4.189, 10.426, 15.084], [-6.554, 6.55, 15.246], [-0.038, 8.641, 15.248], [-2.047, 3.808, 15.45], [0.178, 5.214, 15.959], [-3.923, 6.792, 16.049], [2.555, 8.958, 16.021], [-1.994, 11.834, 16.066], [-5.957, 8.829, 16.801], [-2.386, 8.962, 16.835], [-0.179, 2.375, 16.871], [-3.833, 2.228, 16.876], [-2.282, 5.346, 17.694], [-4.482, 11.85, 17.597], [0.647, 7.359, 17.636], [-5.872, 5.243, 17.68], [-1.95, 11.092, 18.527], [0.254, 4.543, 18.514], [2.215, 9.517, 18.519], [-4.327, 7.388, 18.527], [2.5, 5.978, 19.144], [-4.042, 3.798, 19.159], [-1.658, 7.578, 19.15], [-8.205, 5.353, 19.161], [-1.506, 3.022, 20.045], [-3.691, 9.573, 20.05], [-0.104, 9.69, 20.039], [-6.641, 7.521, 20.049], [0.002, 6.098, 20.798], [-6.54, 3.92, 20.797], [2.946, 8.144, 20.797], [-3.592, 5.964, 20.792], [-4.002, 3.142, 21.67], [2.532, 5.333, 21.704], [0.156, 1.583, 21.684], [-2.036, 8.078, 21.686], [-3.948, 11.126, 22.323], [-1.738, 4.58, 22.314], [0.639, 8.301, 22.319], [-5.9, 6.139, 22.318], [0.791, 3.8, 23.224], [-1.423, 10.318, 23.136], [-2.169, 1.734, 23.188], [-4.344, 8.288, 23.218]]}, "structure_relaxed_in_r2scan": {"lattice_angstrom": [[4.358, 8.716, 0.0], [-8.716, 4.358, 0.0], [-3.736, 2.768, 41.142]], "species": ["Zr", "Zr", "Zr", "Zr", "Ge", "Ge", "Ge", "Ge", "Ge", "Ge", "Ge", "Ge", "Zr", "Zr", "Zr", "Zr", "Zr", "Zr", "Zr", "Zr", "Sb", "Sb", "Sb", "Sb", "Sb", "Sb", "Al", "Al", "Al", "Al", "Al", "Sb", "Sb", "Sb", "Sb", "Sb", "Ga", "Ga", "Ga", "Ga", "Ga", "Sb", "Sb", "Sb", "Sb", "Sb", "Al", "Al", "Al", "Al", "Al", "Sb", "Sb", "Sb", "Sb", "Sb", "Ga", "Ga", "Ga", "Ga", "Ga", "Sb", "Sb", "Sb", "Sb", "Sb", "Al", "Al", "Al", "Al", "Al", "Sb", "Sb", "Sb", "Sb", "Sb", "Ga", "Ga", "Ga", "Ga", "Ga", "Sb", "Sb", "Sb", "Sb", "Sb", "Al", "Al", "Al", "Al", "Al", "Sb", "Sb", "Sb", "Sb", "Sb", "Ga", "Ga", "Ga", "Ga", "Ga", "Sb", "Sb", "Ga", "Zr", "Sb", "Sb", "Zr", "Zr", "Zr", "Zr", "Zr", "Zr", "Zr", "Zr", "Ge", "Ge", "Ge", "Ge", "Ge", "Ge", "Ge", "Ge", "Zr", "Zr", "Zr", "Zr", "Zr", "Zr", "Zr", "Zr", "Ge", "Ge", "Ge", "Ge", "Ge", "Ge", "Ge", "Ge", "Zr", "Zr", "Zr", "Zr", "Zr", "Zr", "Zr", "Zr", "Ge", "Ge", "Ge", "Ge", "Ge", "Ge", "Ge", "Ge", "Zr", "Zr", "Zr", "Zr"], "cartesian_positions_angstrom": [[-0.491, 1.912, -17.176], [0.25, 10.506, -17.16], [-6.239, 8.314, -17.124], [-2.696, 8.438, -17.115], [-6.696, 5.488, -16.288], [-4.75, 10.515, -16.261], [-2.483, 3.933, -16.267], [-0.158, 7.644, -16.232], [2.124, 9.061, -15.712], [0.146, 4.164, -15.616], [-2.084, 10.728, -15.532], [-4.45, 6.825, -15.484], [-4.826, 4.102, -14.8], [-4.122, 12.721, -14.738], [1.674, 6.308, -14.648], [-1.899, 6.109, -14.651], [-3.932, 9.065, -14.171], [-0.221, 9.332, -14.155], [-1.717, 2.475, -14.088], [-7.025, 6.956, -14.033], [-0.23, 4.695, -12.62], [2.314, 8.538, -12.584], [-6.696, 4.39, -12.39], [-3.304, 4.326, -12.338], [-1.994, 8.475, -12.117], [-5.876, 8.964, -12.137], [-2.21, 2.124, -10.981], [-2.189, 10.882, -10.766], [-6.516, 6.597, -10.804], [-2.146, 6.261, -10.703], [2.247, 6.726, -10.589], [-0.044, 2.238, -9.328], [0.037, 10.858, -9.282], [-4.36, 6.526, -9.205], [0.011, 6.512, -9.154], [-4.285, 10.946, -9.124], [-4.361, 4.328, -7.701], [-4.355, 8.706, -7.67], [0.012, 0.095, -7.686], [0.007, 4.329, -7.668], [-0.009, 8.72, -7.677], [-6.537, 4.358, -6.152], [2.179, 4.358, -6.152], [2.179, 8.716, -6.152], [-2.179, 4.358, -6.152], [-2.179, 8.716, -6.152], [-2.179, 10.896, -4.608], [-6.537, 6.537, -4.608], [2.179, 6.537, -4.608], [-2.179, 2.179, -4.608], [-2.179, 6.537, -4.608], [-4.358, 2.179, -3.064], [-4.358, 6.537, -3.064], [-4.358, 10.896, -3.064], [0.0, 2.179, -3.064], [0.0, 6.537, -3.064], [-4.358, 4.358, -1.532], [-4.358, 8.716, -1.532], [0.0, 0.0, -1.532], [0.0, 4.358, -1.532], [0.0, 8.716, -1.532], [-6.537, 4.358, 0.0], [2.179, 4.358, 0.0], [2.179, 8.716, 0.0], [-2.179, 4.358, 0.0], [-2.179, 8.716, 0.0], [-2.179, 10.896, 1.544], [-6.537, 6.537, 1.544], [2.179, 6.537, 1.544], [-2.179, 2.179, 1.544], [-2.179, 6.537, 1.544], [-4.358, 2.179, 3.088], [-4.358, 6.537, 3.088], [-4.358, 10.896, 3.088], [0.0, 2.179, 3.088], [0.0, 6.537, 3.088], [-4.358, 4.358, 4.62], [-4.358, 8.716, 4.62], [0.0, 0.0, 4.62], [0.0, 4.358, 4.62], [0.0, 8.716, 4.62], [-6.537, 4.358, 6.152], [2.179, 4.358, 6.152], [2.179, 8.716, 6.152], [-2.179, 4.358, 6.152], [-2.179, 8.716, 6.152], [-2.181, 10.89, 7.7], [-6.654, 6.532, 7.661], [2.132, 6.54, 7.734], [-2.141, 2.156, 7.723], [-2.04, 6.569, 7.679], [-4.385, 6.551, 8.994], [-4.348, 11.173, 9.205], [0.029, 10.85, 9.222], [0.015, 6.972, 9.344], [-0.006, 2.2, 9.385], [-0.204, 4.617, 10.462], [-4.446, 8.742, 10.348], [-4.223, 4.433, 10.508], [0.177, 9.573, 11.596], [-0.036, 1.215, 11.912], [-2.378, 8.242, 12.018], [2.041, 4.946, 12.02], [2.463, 8.225, 12.237], [-4.137, 10.89, 12.172], [-6.258, 4.035, 12.203], [-2.243, 4.363, 12.337], [0.313, 3.592, 13.806], [-4.761, 8.106, 13.824], [-2.579, 1.671, 13.787], [-1.569, 10.323, 13.86], [-1.71, 6.561, 14.447], [-8.204, 4.462, 14.469], [1.973, 6.69, 14.519], [-4.518, 4.566, 14.569], [-4.165, 10.397, 15.123], [-6.583, 6.537, 15.257], [-0.044, 8.63, 15.269], [-2.042, 3.792, 15.447], [0.167, 5.196, 15.98], [-3.944, 6.78, 16.034], [2.548, 8.96, 15.985], [-2.003, 11.796, 16.062], [-5.964, 8.816, 16.832], [-2.383, 8.928, 16.849], [-0.176, 2.363, 16.882], [-3.825, 2.23, 16.886], [-2.277, 5.324, 17.682], [-4.488, 11.837, 17.591], [0.64, 7.362, 17.641], [-5.877, 5.242, 17.664], [-1.953, 11.081, 18.536], [0.264, 4.532, 18.535], [2.218, 9.504, 18.524], [-4.312, 7.368, 18.533], [2.489, 5.966, 19.155], [-4.054, 3.79, 19.168], [-1.664, 7.557, 19.164], [-8.211, 5.341, 19.164], [-1.514, 3.019, 20.055], [-3.701, 9.572, 20.059], [-0.104, 9.671, 20.057], [-6.628, 7.496, 20.061], [0.01, 6.081, 20.814], [-6.538, 3.904, 20.81], [2.941, 8.143, 20.81], [-3.587, 5.962, 20.81], [-4.002, 3.126, 21.691], [2.536, 5.312, 21.717], [0.154, 1.574, 21.696], [-2.03, 8.082, 21.705], [-3.956, 11.104, 22.34], [-1.744, 4.562, 22.338], [0.632, 8.298, 22.349], [-5.907, 6.129, 22.337], [0.789, 3.795, 23.25], [-1.412, 10.306, 23.186], [-2.164, 1.728, 23.229], [-4.338, 8.282, 23.249]]}}, {"contact_face": "(010)", "contact_strains_percent": [3.4, -4.4], "area_angstrom2": 114.0, "formula": "Al30Ga27Ge47Sb54Zr50", "electron_barrier_eV": 0.44, "hole_barrier_eV": 0.41, "interface_energy_J_per_m2": 0.94, "k_mesh": [4, 2, 1], "largest_force_eV_per_angstrom": 0.118, "relaxation_settled": true, "thickest_mixed_layer_angstrom": 2.3, "contact_atoms": 97, "contact_atoms_over_3.6_angstrom_from_the_semiconductors": 65, "structure_from_the_learned_potential": {"lattice_angstrom": [[8.716, 0.0, 0.0], [0.0, 13.075, 0.0], [2.891, -2.895, 44.265]], "species": ["Zr", "Ge", "Ge", "Zr", "Ge", "Ge", "Zr", "Zr", "Zr", "Ge", "Zr", "Ge", "Zr", "Zr", "Zr", "Zr", "Ge", "Ge", "Ge", "Zr", "Ge", "Ge", "Ge", "Zr", "Ga", "Ga", "Ga", "Zr", "Sb", "Sb", "Sb", "Sb", "Sb", "Sb", "Al", "Al", "Al", "Al", "Al", "Al", "Sb", "Sb", "Sb", "Sb", "Sb", "Sb", "Ga", "Ga", "Ga", "Ga", "Ga", "Ga", "Sb", "Sb", "Sb", "Sb", "Sb", "Sb", "Al", "Al", "Al", "Al", "Al", "Al", "Sb", "Sb", "Sb", "Sb", "Sb", "Sb", "Ga", "Ga", "Ga", "Ga", "Ga", "Ga", "Sb", "Sb", "Sb", "Sb", "Sb", "Sb", "Al", "Al", "Al", "Al", "Al", "Al", "Sb", "Sb", "Sb", "Sb", "Sb", "Sb", "Ga", "Ga", "Ga", "Ga", "Ga", "Ga", "Sb", "Sb", "Sb", "Sb", "Sb", "Sb", "Al", "Al", "Al", "Al", "Al", "Al", "Sb", "Sb", "Sb", "Sb", "Sb", "Sb", "Ga", "Ga", "Ga", "Ga", "Ga", "Ga", "Sb", "Sb", "Sb", "Sb", "Sb", "Zr", "Sb", "Al", "Al", "Al", "Al", "Al", "Al", "Ge", "Zr", "Ge", "Ge", "Zr", "Ge", "Ge", "Zr", "Zr", "Zr", "Zr", "Zr", "Zr", "Ge", "Zr", "Ge", "Zr", "Zr", "Ge", "Ge", "Ge", "Ge", "Zr", "Ge", "Ge", "Ge", "Ge", "Ge", "Ge", "Zr", "Zr", "Zr", "Zr", "Zr", "Zr", "Zr", "Zr", "Zr", "Ge", "Ge", "Ge", "Ge", "Ge", "Ge", "Zr", "Zr", "Zr", "Ge", "Ge", "Ge", "Ge", "Ge", "Ge", "Zr", "Zr", "Zr", "Zr", "Zr", "Zr", "Zr", "Zr", "Zr", "Ge", "Ge", "Ge", "Ge", "Ge", "Ge", "Zr", "Zr", "Zr"], "cartesian_positions_angstrom": [[5.38, 2.647, -17.047], [7.719, 0.915, -17.041], [2.456, 2.261, -17.022], [8.339, 11.347, -16.994], [4.786, 5.332, -16.983], [5.374, 10.996, -16.966], [3.158, 12.462, -16.974], [6.057, 8.119, -16.955], [2.468, 6.957, -16.951], [8.264, 6.632, -16.921], [0.254, 3.791, -16.934], [1.926, 9.604, -16.861], [3.084, 4.181, -15.105], [6.103, 12.931, -15.067], [6.742, 5.211, -15.062], [0.986, 0.929, -15.054], [7.368, 2.403, -15.048], [6.709, 10.122, -14.999], [1.609, 11.246, -14.97], [0.242, 8.557, -14.937], [3.767, 1.332, -14.962], [4.469, 6.804, -14.909], [0.848, 5.853, -14.884], [3.959, 9.591, -14.862], [5.22, 3.057, -13.858], [0.578, 3.483, -13.681], [3.889, 12.097, -13.462], [8.441, 11.081, -13.001], [2.07, 8.802, -12.574], [6.426, 8.685, -12.562], [1.801, 0.148, -12.228], [7.059, 4.291, -12.191], [6.404, 13.014, -12.171], [2.634, 4.437, -12.176], [2.052, 10.869, -10.861], [2.204, 6.712, -10.86], [6.603, 6.62, -10.811], [6.418, 10.732, -10.753], [6.623, 2.121, -10.676], [2.248, 2.275, -10.668], [4.387, 6.566, -9.291], [4.235, 10.866, -9.266], [0.053, 6.57, -9.264], [8.631, 10.867, -9.226], [4.423, 2.172, -9.175], [0.064, 2.19, -9.151], [0.001, -0.008, -7.681], [8.716, 4.397, -7.681], [8.716, 8.698, -7.681], [4.359, -0.03, -7.693], [4.361, 4.391, -7.701], [4.352, 8.707, -7.698], [6.537, 13.075, -6.152], [6.537, 4.358, -6.152], [6.537, 8.716, -6.152], [2.179, 0.0, -6.152], [2.179, 4.358, -6.152], [2.179, 8.716, -6.152], [6.537, 10.896, -4.608], [6.537, 2.179, -4.608], [6.537, 6.537, -4.608], [2.179, 10.896, -4.608], [2.179, 2.179, -4.608], [2.179, 6.537, -4.608], [0.0, 10.896, -3.064], [8.716, 2.179, -3.064], [8.716, 6.537, -3.064], [4.358, 10.896, -3.064], [4.358, 2.179, -3.064], [4.358, 6.537, -3.064], [0.0, 0.0, -1.532], [8.716, 4.358, -1.532], [8.716, 8.716, -1.532], [4.358, 0.0, -1.532], [4.358, 4.358, -1.532], [4.358, 8.716, -1.532], [6.537, 13.075, 0.0], [6.537, 4.358, 0.0], [6.537, 8.716, 0.0], [2.179, 0.0, 0.0], [2.179, 4.358, 0.0], [2.179, 8.716, 0.0], [6.537, 10.896, 1.544], [6.537, 2.179, 1.544], [6.537, 6.537, 1.544], [2.179, 10.896, 1.544], [2.179, 2.179, 1.544], [2.179, 6.537, 1.544], [0.0, 10.896, 3.088], [8.716, 2.179, 3.088], [8.716, 6.537, 3.088], [4.358, 10.896, 3.088], [4.358, 2.179, 3.088], [4.358, 6.537, 3.088], [0.0, 0.0, 4.62], [8.716, 4.358, 4.62], [8.716, 8.716, 4.62], [4.358, 0.0, 4.62], [4.358, 4.358, 4.62], [4.358, 8.716, 4.62], [6.537, 13.075, 6.152], [6.537, 4.358, 6.152], [6.537, 8.716, 6.152], [2.179, 0.0, 6.152], [2.179, 4.358, 6.152], [2.179, 8.716, 6.152], [6.555, 10.862, 7.704], [6.519, 2.177, 7.632], [6.563, 6.578, 7.657], [2.151, 10.911, 7.723], [2.17, 2.167, 7.738], [2.183, 6.523, 7.7], [4.394, 6.524, 9.187], [4.358, 10.832, 9.237], [8.716, 6.548, 9.242], [8.632, 2.147, 9.234], [4.409, 2.192, 9.254], [8.7, 10.913, 9.349], [5.329, 4.391, 10.474], [7.822, 4.355, 10.48], [5.122, 13.03, 10.51], [7.735, 0.022, 10.614], [4.362, 8.64, 10.808], [0.017, 8.692, 10.862], [6.524, 8.76, 12.407], [2.21, 8.619, 12.454], [3.812, 0.062, 12.829], [4.664, 4.856, 12.954], [0.016, 4.69, 12.981], [6.51, 11.694, 13.01], [8.443, 0.916, 13.071], [2.448, 6.119, 13.762], [3.885, 10.566, 13.923], [6.751, 6.473, 14.019], [5.885, 1.436, 14.297], [0.01, 10.22, 14.32], [7.981, 2.607, 15.321], [4.636, 6.88, 15.46], [6.086, 9.512, 15.466], [1.927, 11.303, 15.52], [2.529, 3.587, 15.524], [2.442, 8.522, 15.507], [8.395, 8.007, 15.515], [5.434, 12.284, 15.562], [5.353, 4.06, 15.635], [3.148, 0.862, 15.66], [8.257, 12.742, 15.665], [0.354, 5.291, 15.656], [6.108, 1.306, 17.425], [6.733, 6.759, 17.446], [7.371, 4.064, 17.452], [3.169, 5.618, 17.487], [4.439, 8.467, 17.477], [0.279, 10.015, 17.538], [3.845, 11.124, 17.542], [6.748, 11.439, 17.548], [3.847, 2.773, 17.57], [1.521, 12.83, 17.577], [1.003, 7.194, 17.556], [0.955, 2.409, 17.599], [7.671, 2.399, 19.478], [1.881, 11.103, 19.492], [4.788, 6.757, 19.447], [2.457, 3.761, 19.505], [5.378, 12.482, 19.459], [8.243, 8.085, 19.456], [8.284, 12.815, 19.504], [2.492, 8.46, 19.493], [5.395, 4.109, 19.476], [3.161, 0.867, 19.506], [6.043, 9.578, 19.484], [0.232, 5.237, 19.458], [0.931, 2.435, 21.439], [3.845, 11.142, 21.42], [6.739, 6.782, 21.425], [6.765, 11.49, 21.426], [0.956, 7.134, 21.422], [3.873, 2.791, 21.43], [1.528, 12.852, 21.44], [4.437, 8.479, 21.436], [7.348, 4.134, 21.435], [6.07, 1.288, 21.435], [0.248, 9.987, 21.425], [3.173, 5.654, 21.435], [7.692, 2.394, 23.386], [1.878, 11.1, 23.362], [4.791, 6.745, 23.399], [2.46, 3.75, 23.395], [5.361, 12.456, 23.37], [8.26, 8.077, 23.382], [8.289, 12.81, 23.378], [2.477, 8.443, 23.38], [5.384, 4.094, 23.388], [3.159, 0.884, 23.374], [6.061, 9.584, 23.376], [0.25, 5.236, 23.395], [0.935, 2.434, 25.33], [3.842, 11.132, 25.298], [6.742, 6.786, 25.37], [6.766, 11.476, 25.32], [0.964, 7.134, 25.357], [3.853, 2.78, 25.348], [1.547, 12.86, 25.322], [4.444, 8.473, 25.328], [7.33, 4.135, 25.344], [6.06, 1.285, 25.327], [0.255, 9.99, 25.302], [3.176, 5.646, 25.37]]}, "structure_relaxed_in_r2scan": {"lattice_angstrom": [[8.716, 0.0, 0.0], [0.0, 13.075, 0.0], [2.896, -2.895, 44.308]], "species": ["Zr", "Ge", "Ge", "Zr", "Ge", "Ge", "Zr", "Zr", "Zr", "Ge", "Zr", "Ge", "Zr", "Zr", "Zr", "Zr", "Ge", "Ge", "Ge", "Zr", "Ge", "Ge", "Ge", "Zr", "Ga", "Ga", "Ga", "Zr", "Sb", "Sb", "Sb", "Sb", "Sb", "Sb", "Al", "Al", "Al", "Al", "Al", "Al", "Sb", "Sb", "Sb", "Sb", "Sb", "Sb", "Ga", "Ga", "Ga", "Ga", "Ga", "Ga", "Sb", "Sb", "Sb", "Sb", "Sb", "Sb", "Al", "Al", "Al", "Al", "Al", "Al", "Sb", "Sb", "Sb", "Sb", "Sb", "Sb", "Ga", "Ga", "Ga", "Ga", "Ga", "Ga", "Sb", "Sb", "Sb", "Sb", "Sb", "Sb", "Al", "Al", "Al", "Al", "Al", "Al", "Sb", "Sb", "Sb", "Sb", "Sb", "Sb", "Ga", "Ga", "Ga", "Ga", "Ga", "Ga", "Sb", "Sb", "Sb", "Sb", "Sb", "Sb", "Al", "Al", "Al", "Al", "Al", "Al", "Sb", "Sb", "Sb", "Sb", "Sb", "Sb", "Ga", "Ga", "Ga", "Ga", "Ga", "Ga", "Sb", "Sb", "Sb", "Sb", "Sb", "Zr", "Sb", "Al", "Al", "Al", "Al", "Al", "Al", "Ge", "Zr", "Ge", "Ge", "Zr", "Ge", "Ge", "Zr", "Zr", "Zr", "Zr", "Zr", "Zr", "Ge", "Zr", "Ge", "Zr", "Zr", "Ge", "Ge", "Ge", "Ge", "Zr", "Ge", "Ge", "Ge", "Ge", "Ge", "Ge", "Zr", "Zr", "Zr", "Zr", "Zr", "Zr", "Zr", "Zr", "Zr", "Ge", "Ge", "Ge", "Ge", "Ge", "Ge", "Zr", "Zr", "Zr", "Ge", "Ge", "Ge", "Ge", "Ge", "Ge", "Zr", "Zr", "Zr", "Zr", "Zr", "Zr", "Zr", "Zr", "Zr", "Ge", "Ge", "Ge", "Ge", "Ge", "Ge", "Zr", "Zr", "Zr"], "cartesian_positions_angstrom": [[5.38, 2.643, -17.06], [7.709, 0.916, -17.04], [2.452, 2.24, -17.021], [8.326, 11.365, -17.028], [4.78, 5.326, -17.003], [5.363, 10.982, -16.978], [3.163, 12.474, -17.0], [6.059, 8.146, -16.982], [2.464, 6.949, -16.95], [8.241, 6.631, -16.926], [0.271, 3.796, -16.919], [1.946, 9.601, -16.889], [3.074, 4.171, -15.133], [6.089, 12.892, -15.047], [6.725, 5.218, -15.074], [0.97, 0.93, -15.066], [7.344, 2.383, -15.048], [6.736, 10.127, -15.036], [1.614, 11.263, -15.026], [0.252, 8.568, -14.978], [3.775, 1.334, -14.942], [4.508, 6.823, -14.931], [0.836, 5.875, -14.888], [3.964, 9.59, -14.854], [5.207, 3.127, -13.88], [0.584, 3.477, -13.722], [3.877, 12.115, -13.481], [8.469, 11.064, -13.037], [2.057, 8.84, -12.566], [6.376, 8.699, -12.545], [1.792, 0.132, -12.222], [7.057, 4.284, -12.198], [6.511, 12.986, -12.15], [2.638, 4.433, -12.177], [2.047, 10.877, -10.811], [2.176, 6.722, -10.876], [6.592, 6.64, -10.814], [6.379, 10.712, -10.73], [6.638, 2.108, -10.683], [2.237, 2.27, -10.669], [4.366, 6.56, -9.294], [4.219, 10.872, -9.224], [0.043, 6.557, -9.251], [8.611, 10.859, -9.222], [4.428, 2.178, -9.182], [0.064, 2.19, -9.132], [0.0, -0.024, -7.681], [8.718, 4.396, -7.673], [8.716, 8.695, -7.679], [4.36, -0.012, -7.683], [4.36, 4.394, -7.702], [4.351, 8.689, -7.69], [6.537, 13.075, -6.152], [6.537, 4.358, -6.152], [6.537, 8.716, -6.152], [2.179, 0.0, -6.152], [2.179, 4.358, -6.152], [2.179, 8.716, -6.152], [6.537, 10.896, -4.608], [6.537, 2.179, -4.608], [6.537, 6.537, -4.608], [2.179, 10.896, -4.608], [2.179, 2.179, -4.608], [2.179, 6.537, -4.608], [0.0, 10.896, -3.064], [8.716, 2.179, -3.064], [8.716, 6.537, -3.064], [4.358, 10.896, -3.064], [4.358, 2.179, -3.064], [4.358, 6.537, -3.064], [0.0, 0.0, -1.532], [8.716, 4.358, -1.532], [8.716, 8.716, -1.532], [4.358, 0.0, -1.532], [4.358, 4.358, -1.532], [4.358, 8.716, -1.532], [6.537, 13.075, 0.0], [6.537, 4.358, 0.0], [6.537, 8.716, 0.0], [2.179, 0.0, 0.0], [2.179, 4.358, 0.0], [2.179, 8.716, 0.0], [6.537, 10.896, 1.544], [6.537, 2.179, 1.544], [6.537, 6.537, 1.544], [2.179, 10.896, 1.544], [2.179, 2.179, 1.544], [2.179, 6.537, 1.544], [0.0, 10.896, 3.088], [8.716, 2.179, 3.088], [8.716, 6.537, 3.088], [4.358, 10.896, 3.088], [4.358, 2.179, 3.088], [4.358, 6.537, 3.088], [0.0, 0.0, 4.62], [8.716, 4.358, 4.62], [8.716, 8.716, 4.62], [4.358, 0.0, 4.62], [4.358, 4.358, 4.62], [4.358, 8.716, 4.62], [6.537, 13.075, 6.152], [6.537, 4.358, 6.152], [6.537, 8.716, 6.152], [2.179, 0.0, 6.152], [2.179, 4.358, 6.152], [2.179, 8.716, 6.152], [6.55, 10.86, 7.7], [6.527, 2.179, 7.64], [6.572, 6.576, 7.662], [2.141, 10.907, 7.72], [2.177, 2.164, 7.743], [2.18, 6.524, 7.698], [4.394, 6.532, 9.173], [4.348, 10.828, 9.213], [8.721, 6.531, 9.256], [8.646, 2.128, 9.249], [4.414, 2.183, 9.266], [8.694, 10.877, 9.337], [5.32, 4.405, 10.457], [7.803, 4.339, 10.476], [5.158, 13.007, 10.488], [7.752, -0.006, 10.603], [4.37, 8.652, 10.785], [0.02, 8.664, 10.875], [6.516, 8.815, 12.408], [2.234, 8.624, 12.432], [3.848, 0.085, 12.827], [4.678, 4.86, 12.942], [-0.061, 4.556, 13.027], [6.534, 11.747, 13.023], [8.496, 0.899, 13.054], [2.488, 6.138, 13.816], [3.864, 10.605, 13.972], [6.731, 6.52, 14.026], [5.859, 1.464, 14.289], [0.031, 10.224, 14.29], [7.987, 2.588, 15.33], [4.634, 6.897, 15.481], [6.077, 9.553, 15.491], [1.895, 11.299, 15.536], [2.506, 3.584, 15.554], [2.448, 8.528, 15.522], [8.382, 8.032, 15.516], [5.418, 12.302, 15.568], [5.343, 4.053, 15.621], [3.122, 0.856, 15.663], [8.237, 12.74, 15.655], [0.366, 5.325, 15.634], [6.108, 1.319, 17.437], [6.724, 6.759, 17.447], [7.384, 4.068, 17.433], [3.172, 5.618, 17.514], [4.439, 8.482, 17.499], [0.276, 10.01, 17.573], [3.832, 11.128, 17.56], [6.761, 11.452, 17.546], [3.851, 2.773, 17.565], [1.506, 12.839, 17.577], [1.009, 7.2, 17.554], [0.955, 2.414, 17.601], [7.674, 2.398, 19.48], [1.885, 11.11, 19.506], [4.794, 6.761, 19.468], [2.446, 3.765, 19.513], [5.369, 12.494, 19.463], [8.234, 8.084, 19.47], [8.287, 12.804, 19.512], [2.484, 8.454, 19.501], [5.404, 4.113, 19.468], [3.147, 0.885, 19.504], [6.048, 9.607, 19.481], [0.224, 5.252, 19.45], [0.942, 2.441, 21.455], [3.85, 11.151, 21.436], [6.744, 6.779, 21.446], [6.776, 11.493, 21.433], [0.971, 7.13, 21.432], [3.882, 2.791, 21.435], [1.533, 12.856, 21.463], [4.444, 8.483, 21.438], [7.354, 4.132, 21.441], [6.074, 1.274, 21.45], [0.261, 9.975, 21.439], [3.186, 5.637, 21.456], [7.691, 2.392, 23.407], [1.884, 11.106, 23.378], [4.793, 6.736, 23.428], [2.446, 3.754, 23.422], [5.35, 12.458, 23.385], [8.251, 8.077, 23.402], [8.279, 12.803, 23.393], [2.476, 8.448, 23.384], [5.38, 4.087, 23.385], [3.159, 0.909, 23.397], [6.064, 9.608, 23.381], [0.244, 5.255, 23.404], [0.937, 2.428, 25.362], [3.852, 11.142, 25.324], [6.751, 6.793, 25.398], [6.778, 11.478, 25.35], [0.983, 7.139, 25.363], [3.86, 2.78, 25.377], [1.556, 12.847, 25.346], [4.449, 8.475, 25.341], [7.331, 4.134, 25.361], [6.063, 1.261, 25.355], [0.269, 9.978, 25.325], [3.192, 5.63, 25.406]]}}], "notes_on_the_results": {"notes": ["in cell 1 the two interfaces together are rich in the semiconductor's anions, as the search could choose among a face's endings and add atoms; a real contact with fewer to draw on could have another barrier", "in 1 of its 2 cells the two crystals have mixed, so the interface isn't abrupt: the barrier there is that of the mixed layer found, and not of the contact's own crystal and face, and the interface energy includes the heat of that reaction, as far as this thin cell and short search let it go", "the search could add or remove atoms at the chemical potentials given, as if from a reservoir, and the interface energy includes what that gained; had the two crystals been their only source, with pure elements left over or the alloy's proportions shifted, the same cells would give 1.28 J/m², or less if those elements reacted in turn", "along (001) this ordered alloy is a stack of pure planes, and the search tried only three of each face's four endings, so which parent compound's layer meets the contact, and a surplus of up to a plane, may come from that limit or from only a slight preference"]}, "run_times": ["structure search with the learned potential PET-MAD, 2 runs (159 to 208 atoms): 876 to 1,221 s each on 16 vCPUs (AMD EPYC).", "r²SCAN relaxation in our DFT code (159 atoms): 376 s on 16 vCPUs (Intel Xeon).", "r²SCAN single point in our DFT code (159 atoms): 1,246 s on 60 vCPUs (Intel Xeon).", "r²SCAN relaxation in our DFT code (208 atoms): 250 s on 60 vCPUs (AMD EPYC).", "r²SCAN single point in our DFT code (208 atoms): 213 s on 60 vCPUs (AMD EPYC)."]}